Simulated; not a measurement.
{"formula": "Mn3Si2Se6", "space_group": "P-31c", "property": "band gap", "method": {"name": "HSE06, without phonons or spin–orbit coupling", "program": "dft", "known_error": "In our tests on eight chalcogenides of divalent manganese, HSE06 missed the measured gap by 0.3 eV on average, and was about 1 eV too narrow in the one oxide."}, "notes": ["The least direct gap is taken within one spin.", "HSE06's band edges were sought on its k-mesh, at points where the ground state's bands lie at or near their edges, and where its own levels pointed to a narrower gap. So a place that symmetry doesn't fix is usually taken from those bands, and is only rough.", "Coordinates of k are in the reciprocal axes of the conventional cell.", "The remaining notes are on the crystal's structure and ground state.", "r²SCAN can choose the wrong magnetic order, or give one to a crystal that really has none."], "values": {"band_gap_eV": 2.18, "gap_type": "between opposite spins", "valence_top_at": "Γ", "conduction_bottom_at": "near k = (0.33, 0.33, 0.44)", "least_direct_gap_eV": 2.39, "least_direct_gap_at": "near k = (0.33, 0.33, 0.44)"}, "structure": {"cell": {"a": 6.501, "c": 13.514}, "sites": [["Mn", "2c", "1/3", "2/3", 0.25], ["Mn", "4f", "1/3", "2/3", -0.0037], ["Si", "4e", 0, 0, 0.0849], ["Se", "12i", -0.0038, 0.3385, 0.6265]], "relaxed_in": "r²SCAN", "starting_structure": "a calculated one from the Materials Project"}, "ground_state": {"method": "r²SCAN", "program": "dft", "energy_above_hull_meV_per_atom": 9, "band_gap_eV": 1.33, "magnetic_order": "ferrimagnetic"}, "notes_on_the_results": {"notes": ["The valence top is in the majority spin, and the conduction bottom in the other.", "The remaining notes are on the crystal's structure and ground state.", "In rougher runs, whose k-points may differ, another magnetic order lies only 0.3 meV per Mn below the one that is given, and has a gap in r²SCAN that is about 0.5 eV wider."]}, "run_times": {"this_property": ["HSE06 single point with band energies (22 atoms, 32 k-points, bands at 3 k-points, spin-polarised): 2.7 min on 32 vCPUs (Intel Xeon)."]}}